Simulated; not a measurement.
{"formula": "NaHg2AlF8", "space_group": "C2/m", "property": "refractive index and optical absorption", "method": {"name": "r²SCAN by independent particles, moved to HSE06's gap, without excitons, local fields, phonons or spin–orbit coupling", "program": "dft", "known_error": "In our tests on 54 crystals with direct gaps over 1.2 eV, it missed the refractive index measured below the gap by 3% on average, while Abbe numbers were about a quarter too high, and absorption near the edge was often only half the measured."}, "notes": ["If p, d or f levels of Hg form a band edge, spin–orbit coupling mixes them, which can brighten a weak or forbidden transition, though not one that parity forbids, and can shrink the spread between polarisations.", "The onsets rest on HSE06's gap, which is too narrow in such halides, and leave out excitons, which lower a real edge and so take back part of that error. In our tests on five, that gap lay from 1.5 eV under the measured edge of absorption to 0.3 above it.", "The remaining notes are on the crystal's structure and ground state.", "The gap of a halide in r²SCAN is typically 25 to 35% too narrow, by our tests.", "With spin–orbit coupling a gap in r²SCAN is usually too narrow, so it needn't be nearer the real one than the gap without."], "caution": "Some of these results are doubtful; see the notes after them.", "values": {"refractive_index_at_long_wavelengths": 1.54, "electronic_permittivity": 2.37, "refractive_index_at_589_nm": 1.56, "refractive_index_at_589_nm_by_polarisation": {"at 23° from a": 1.54, "along b": 1.54, "at 26° from c": 1.59}, "birefringence_at_long_wavelengths": 0.048, "birefringence_at_589_nm": 0.051, "abbe_number": 46, "onset_of_direct_absorption_at_1_per_μm_eV": 4.88, "onset_above_band_gap_eV": 0.73, "onset_of_direct_absorption_at_10_per_μm_eV": 5.96, "direct_absorption_at_589_nm_per_μm": 0, "efficiency_of_an_ideal_solar_cell_0.5_μm_thick_by_direct_absorption_percent": 0.0}, "structure": {"cell": {"a": 7.006, "b": 7.005, "c": 6.833, "beta": 92.64}, "sites": [["Na", "2a", 0, 0, 0], ["Hg", "4i", 0.4572, 0, 0.7433], ["Al", "2c", 0, 0, 0.5], ["F", "4i", 0.2617, 0, 0.4804], ["F", "4i", 0.3082, 0, 0.0294], ["F", "8j", 0.0229, 0.1754, 0.6931]], "relaxed_in": "r²SCAN", "starting_structure": "a calculated one from the Alexandria database"}, "ground_state": {"method": "r²SCAN", "program": "dft", "energy_above_hull_meV_per_atom": 52, "magnetic_order": "none"}, "notes_on_the_results": {"notes": ["Every transition is moved up by 1.37 eV, which makes the least direct gap 4.31 eV, as in HSE06. The band gap in HSE06 is 4.14 eV, and without phonons nothing is absorbed between the two.", "The transition across r²SCAN's least direct gap, at Γ, is forbidden or nearly so: its Kane energy 2|p|²/m is under 0.01 eV. The first transition at that point whose mean Kane energy is 1 eV or more lies 1.55 eV higher.", "Direct absorption that is under 1 per μm, but can still matter in a thick piece, begins at the least direct gap of 4.31 eV.", "Some polarisation reaches 1 per μm at 4.62 eV, and at 5.67 eV all of them do, a spread of 1.06 eV. The first polarisation lies along b and the last at 43° from c, 90° apart.", "Up to 11 eV, the mean ε₂, smoothed by 0.1 eV, has peaks of 1.3 at 6.9 eV, 1.4 at 7.7 eV, 0.95 at 9.7 eV and 1.1 at 10.8 eV.", "Spin–orbit coupling, which is left out, narrows the least direct gap by 0.10 eV, and may move the onsets by as much."]}, "run_times": {"this_property": ["HSE06 single point with band energies (12 atoms, 75 k-points, bands at 6 k-points): 16 s on 16 vCPUs (AMD EPYC).", "r²SCAN single point with independent-particle optics (12 atoms, 96 k-points, 48-point k-mesh for the optics, 91 bands, k·p interpolation between the k-points): 69 s on 4 vCPUs (Intel Xeon).", "r²SCAN single point with independent-particle optics (12 atoms, 96 k-points, 1 k-point for the optics, 20 empty bands): 30 s on 4 vCPUs (Intel Xeon).", "Together these used 11 vCPU-minutes."]}}